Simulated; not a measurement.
{"formula": "Ba3Sb4O", "space_group": "P2_1/c", "property": "surface energy and band edges", "of": {"face": "(0 1 1)", "terminations": ["Sb, with Sb at 0.60 Å beneath it as cut", "Sb, with Sb at 0.43 Å and Sb at 0.57 Å beneath it as cut"]}, "method": {"name": "r²SCAN+rVV10 on a slab, with HSE06 for the band edges that are marked so", "program": "dft", "known_error": "In our tests on ten faces, ionisation energies were on average 0.4 eV off in HSE06 and 0.8 in r²SCAN, and up to 1.1 and 1.7 too low (MgO), and seven faces' affinities 0.3 and 0.4 eV off on average, and up to 0.9 and 1.2; the surface energy is untested."}, "notes": ["The band edges given are the crystal's own.", "The surface stress is rough: in our test on one face of a metal, it went from 0.8 to 1.9 N/m with the mesh and the thickness.", "The cut breaks 10.6 Ba–Sb (3.58 to 3.78 Å) and 3.2 Sb–Sb (2.84 to 2.96 Å) bonds per nm², for the two new faces together.", "The slab's two sides differ, so its energy and stress are their means, and any pair of numbers is in the order of the terminations.", "The slab is bare and stoichiometric. A learned potential (PET-OMat) chose its cut and starting positions, from which r²SCAN+rVV10 relaxed it, with its middle held. A reconstruction may have been missed.", "The values leave out spin–orbit coupling.", "The remaining notes are on the crystal's structure and ground state.", "Without spin–orbit coupling, a narrow gap in r²SCAN+rVV10 of a compound of Sb, Te, Hg or Tl can be too wide as well as too narrow."], "caution": "Some of these results are doubtful; see the notes after them.", "structure": {"cell": {"a": 7.003, "b": 12.828, "c": 13.003, "beta": 112.5}, "sites": [["Ba", "4e", 0.1125, 0.0536, 0.2228], ["Ba", "4e", 0.2957, 0.5586, 0.0463], ["Ba", "4e", 0.3131, 0.2325, 0.981], ["Sb", "4e", 0.1523, 0.1564, 0.6864], ["Sb", "4e", 0.2036, 0.7298, 0.7642], ["Sb", "4e", 0.2208, 0.6544, 0.5627], ["Sb", "4e", 0.4325, 0.0165, 0.8422], ["O", "4e", 0.3331, 0.0872, 0.4216]], "relaxed_in": "r²SCAN+rVV10", "starting_structure": "a calculated one from the Materials Project", "slab": {"atoms": 96, "thickness_A": 26.3, "surface_cell": {"a": 7.0, "b": 17.69, "gamma": 83.4}}}, "values": {"mean_surface_energy_J_per_m2": 0.57, "ionisation_energy_eV": [4.45, 3.65], "electron_affinity_eV": [3.94, 3.14], "ionisation_energy_hse06_eV": [4.55, 3.74], "electron_affinity_hse06_eV": [3.8, 2.99], "work_function_eV": [4.22, 3.43], "mean_tensile_surface_stress_averaged_over_directions_N_per_m": 0.4, "outer_atoms_move_out_from_slab_middle_A": [{"Sb": -0.49}, {"Sb": -0.32}]}, "ground_state": {"method": "r²SCAN+rVV10", "program": "dft", "energy_above_hull_meV_per_atom": 0, "magnetic_order": "none"}, "notes_on_the_results": {"notes": ["Relaxing forms new Sb–Sb bonds of 2.89 Å in place of severed ones.", "It moves Sb atoms by up to 2.3 Å, so the values are of a face that has rearranged, and may no longer end as it was cut.", "The slab has no gap, because its faces have states of their own or charge passes between them. Moments or a larger reconstruction could open a gap and lower the energy.", "HSE06 was run on a mesh that is coarse for a slab with no gap, so its band edges are less sure.", "Another cut of this face, which the learned potential puts about as low or lower, wasn't calculated to the end or failed a check."]}, "run_times": {"this_property": ["The learned potential PET-OMat, first guess at the structure, which DFT may not use (32 atoms): 11 s on 4 vCPUs (AMD EPYC).", "The learned potential PET-OMat, screening and relaxations of candidate slabs, 4 runs: from 85 s (at most 128 atoms, 1 face) to 6.5 min (at most 128 atoms, 13 faces) on 16 vCPUs, summing to 15 min.", "r²SCAN+rVV10 relaxation in a fixed cell, 7 runs (cell with vacuum): from 43 s (32 atoms, 8 k-points, 8 steps) to 3.8 min (64 atoms, 18 k-points, 5 steps) on 16 vCPUs (AMD EPYC), summing to 13 min.", "r²SCAN+rVV10 relaxation in a fixed cell (96 atoms, 18 k-points, cell with vacuum, 12 steps): 11 min on 32 vCPUs (AMD EPYC).", "r²SCAN+rVV10 single point, 16 runs: from 16 s (32 atoms, 6 k-points, cell with vacuum) to 10 min (96 atoms, 32 k-points, cell with vacuum) on 16 vCPUs, summing to 36 min.", "r²SCAN+rVV10 single point with band energies, 4 runs: from 14 s (32 atoms, 16 k-points, bands at 1 k-point) to 3.2 min (64 atoms, 12 k-points, bands at 17 k-points, cell with vacuum) on 16 vCPUs (AMD EPYC), summing to 5.7 min.", "HSE06 single point with band energies (32 atoms, 6 k-points, bands at 3 k-points): 29 s on 32 vCPUs (AMD EPYC).", "HSE06 single point, 3 runs (6 k-points, cell with vacuum): from 1.9 min (32 atoms) to 10 min (64 atoms) on 16 vCPUs (AMD EPYC), summing to 14 min.", "Together these used 29 vCPU-hours.", "These runs were for 4 cuts of its faces together."]}}